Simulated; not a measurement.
{"formula": "KLiO", "space_group": "Cmce", "property": "elastic stiffness", "method": {"name": "r²SCAN, from the stresses under strains of about 1% with the atoms relaxed, at 0 K", "program": "dft", "known_error": "In our tests of r²SCAN on semiconductors and insulators without moments, the bulk modulus was typically 6% from the measured one (167 crystals), and the shear modulus 4%, mostly too high (57)."}, "notes": ["The constants are the independent ones, in Voigt's notation, with x along a and y in the plane of a and b.", "The first three moduli are a polycrystal's, as Hill's means of Reuss's and Voigt's bounds, and they give the sound speeds and the Debye temperature. The hydrostatic bulk modulus is a single crystal's, in the limit of zero pressure. The minimum conductivity is Cahill's estimate of what vibrations alone would carry in the same solid fully disordered, at high temperature, and isn't the crystal's.", "An elastically stable crystal can still have unstable vibrations.", "The remaining notes are on the crystal's structure and ground state.", "The gap in r²SCAN is typically 20 to 30% too narrow, by our tests."], "caution": "Some of these results are doubtful; see the notes after them.", "structure": {"cell": {"a": 8.586, "b": 6.357, "c": 6.392}, "sites": [["K", "8d", 0.1771, 0, 0], ["Li", "8f", 0, 0.1249, 0.3739], ["O", "8f", 0, 0.1699, 0.6668]], "relaxed_in": "r²SCAN", "starting_structure": "a calculated one from the Materials Project"}, "values": {"bulk_modulus_GPa": 39.8, "shear_modulus_GPa": 14.8, "young_modulus_GPa": 39.6, "poisson_ratio": 0.33, "elastically_stable": true, "elastic_constants_GPa": {"C11": 49.2, "C12": 7.2, "C13": 16.0, "C22": 119, "C23": 41.3, "C33": 102, "C44": 48.9, "C55": 8.1, "C66": 1.1}, "density_g_per_cm3": 2.36, "hydrostatic_bulk_modulus_GPa": 35.3, "bulk_modulus_bounds_GPa": [35.3, 44.3], "shear_modulus_bounds_GPa": [4.4, 25.3], "universal_anisotropy_index": 24, "bulk_over_shear_modulus": 2.68, "young_moduli_along_x_y_z_GPa": [46.7, 102, 83.9], "linear_compressibilities_along_x_y_z_per_TPa": [18.0, 5.7, 4.68], "longitudinal_sound_speed_km_per_s": 5.02, "transverse_sound_speed_km_per_s": 2.51, "mean_sound_speed_km_per_s": 2.81, "debye_temperature_K": 343, "minimum_lattice_thermal_conductivity_W_per_m_K": 0.94}, "ground_state": {"method": "r²SCAN", "program": "dft", "energy_above_hull_meV_per_atom": 8, "magnetic_order": "none"}, "notes_on_the_results": {"notes": ["The crystal is so anisotropic that its polycrystal's shear modulus, and what follows from that, is only a rough guide.", "The constants are rough, as the different strains' results disagree by up to 6 GPa.", "Its softest strain costs so little that a small error could make it unstable, so the shear modulus, and all that follows from that, is rough."]}, "run_times": {"this_property": ["r²SCAN relaxation in a fixed cell for the elastic constants, 7 runs (12 atoms, 128 k-points): from 8 s (3 steps) to 14 s (5 steps) on 16 vCPUs (AMD EPYC), summing to 75 s."]}}